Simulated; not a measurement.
{"formula": "Cs2HgOH", "space_group": "P2_1/m", "property": "orbital make-up of the electronic states", "method": {"name": "r²SCAN+rVV10, with Löwdin's projections of the states", "program": "our DFT code", "known_error": "In our tests on 61 crystals, our DFT code and VASP agreed within 0.05 eV on a centre and 1 point on a share nine times in ten, but another choice of orbitals often changes a share by 10 to 60% of itself, and typically moves a centre by 0.1 eV, or by 0.3 for an early metal's d and 0.7 for a metal's p."}, "notes": ["Our DFT code projects the states on free atoms' orbitals, made orthogonal by Löwdin's method, and our own script averages over energy, so counts and shares are approximate.", "A shell's centre is the mean energy of the middle 80% of its filled states, over all its element's atoms, and its marks are the means around their 10% and 90% points. Its count includes its share of the bonds, so a formally empty shell has one too.", "What a shell has below the lowest energy that is counted, as in the 2s bands of N, O and F, is left out, so its count can be short.", "Energies are from the Fermi level, and states are counted down to −12 eV, or −17 for Cs 5p and Hg 5d. A shell may have gaps between its marks, so its centre is a mean and needn't be a level. Weight in a distant band can pull a mark far out, and the centre too.", "Densities of states are of both spins, and are converged to about 5%, except beside narrow peaks and in dips. Those at the Fermi level are averaged over about 0.1 eV, so beside a steep edge they take in its tail.", "The empty d shell of Cs isn't projected on, though those of Ca, Sr and Ba are. So the other atoms' figures take in part of that weight, and can read up to about a fifth higher than they would beside one of those three.", "These states are calculated without spin–orbit coupling, which would split Cs 5p and Hg 5d."], "caution": "Some of these results are doubtful; see the notes after them.", "structure": {"cell": {"a": 7.643, "b": 4.191, "c": 10.645, "beta": 109.69}, "sites": [["Cs", "2e", 0.1815, 0.25, 0.3641], ["Cs", "2e", 0.2152, 0.25, 0.9706], ["Hg", "2e", 0.6508, 0.25, 0.3048], ["O", "2e", 0.8275, 0.25, 0.8407], ["H", "2e", 0.6932, 0.25, 0.7992]], "relaxed_in": "r²SCAN+rVV10", "starting_structure": "a calculated one from the Alexandria database"}, "values": {"filled_shells": {"Cs 5p": {"electrons_per_atom": 5.9, "centre_eV": -10.41, "lower_mark_eV": -10.8, "upper_mark_eV": -9.9}, "Hg 5d": {"electrons_per_atom": 10.0, "centre_eV": -7.83, "lower_mark_eV": -7.9, "upper_mark_eV": -7.7}, "O 2p": {"electrons_per_atom": 5.2, "centre_eV": -4.49, "lower_mark_eV": -7.8, "upper_mark_eV": -3.6}, "H 1s": {"electrons_per_atom": 0.3, "centre_eV": -7.19, "lower_mark_eV": -8.6, "upper_mark_eV": -4.4}}, "states_at_the_fermi_level_per_eV_per_atom": 0.47, "mean_states_per_eV_per_atom_in_ranges_from_the_fermi_level": {"−1.5 to 0 eV": 0.13, "−0.3 to 0 eV": 0.51, "0 to 0.3 eV": 0.43, "0 to 1.5 eV": 0.54}, "shares_at_the_fermi_level_percent": {"O 2p": 2, "H 1s": 2, "the rest": 95}, "states_at_the_fermi_level_per_eV_per_atom_of_its_element": {"Hg 5d": 0.002, "O 2p": 0.057, "H 1s": 0.055}}, "ground_state": {"method": "r²SCAN+rVV10", "program": "our DFT code", "energy_above_hull_meV_per_atom": 84, "magnetic_order": "none"}, "notes_on_the_results": {"notes": ["Within 1.5 eV of the Fermi level the density of states, per eV and atom and averaged over about 0.1 eV, is highest (0.86) at +0.90 eV. It stays above half of that from +0.43 to +1.18 eV. Unaveraged, it is under 0.002, as in a gap or a very light band, from about −3.47 to −0.62 eV.", "The rest of the states lies in shells that aren't named, such as most elements' outer s, or in no orbital, as between the atoms. At the Fermi level it is so large that the named shells are a poor description. Most metals' empty p shells aren't projected on, so their neighbours' counts and shares take in part of that weight."]}, "run_times": {"this_property": ["Our DFT code, r²SCAN+rVV10 single point with density of states (10 atoms, 180 k-points, 1,008-point k-mesh for the density of states): 73 s on 16 vCPUs (Intel Xeon)."]}}